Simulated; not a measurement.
{"formula": "Ba2HfTiS6", "space_group": "R-3m", "property": "elastic stiffness", "method": {"name": "r²SCAN, from the stresses under small strains with the atoms relaxed, at 0 K", "program": "dft", "known_error": "In our tests of r²SCAN on semiconductors and insulators without moments, the bulk modulus was typically 6% from the measured one (167 crystals), and the shear modulus 4%, mostly too high (57). The strained cells have tetrahedra with Blöchl's correction."}, "notes": ["The values leave out spin–orbit coupling."], "caution": "Some of these results are doubtful; see the notes after them.", "structure": {"cell": {"a": 6.917, "c": 34.956}, "sites": [["Ba", "6c", 0, 0, 0.1266], ["Ba", "6c", 0, 0, 0.2915], ["Hf", "6c", 0, 0, 0.4128], ["Ti", "3a", 0, 0, 0], ["Ti", "3b", 0, 0, 0.5], ["S", "18h", 0.1625, 0.8375, 0.0399], ["S", "18h", 0.1643, 0.8357, 0.4585]], "relaxed_in": "r²SCAN", "starting_structure": "a calculated one from the Alexandria database"}, "values": {"bulk_modulus_GPa": null, "shear_modulus_GPa": null, "young_modulus_GPa": null, "poisson_ratio": null, "elastically_stable": null, "elastic_constants_GPa": null, "density_g_per_cm3": 4.77}, "ground_state": {"method": "r²SCAN", "program": "dft", "energy_above_hull_meV_per_atom": 36, "magnetic_order": "none"}, "notes_on_the_results": {"notes": ["A strain of about 1% moves atoms by up to 0.63 Å, and that cell ends about 13 meV per atom below the relaxed crystal. So the crystal is unstable, or only a small barrier keeps it from a lower structure, and there are no reliable elastic constants. Atoms of the site S1, counting that element's sites in the structure's order, move furthest, one of them roughly along [1−2−1], under the strain ε₁ = −0.2%, ε₂ = −0.8%, ε₆ = −0.9% (x along a and y in the plane of a and b).", "A linear fit to the stresses all the same gives, in GPa, C₁₁ = 66.2, C₁₂ = 39.7, C₁₃ = 29.9, C₃₃ = 137, C₄₄ = −39.8, C₁₄ = 25.6 (atoms relaxed under strains of about 1%, x along a and y in the plane of a and b). By those the crystal would be mechanically unstable, but such a fit can't show that it is. These numbers may be far off, and don't count as results.", "That fit includes the lower structure's stress, so its numbers aren't this crystal's.", "The remaining notes are on the crystal's structure and ground state.", "In r²SCAN, a gap as narrow as this crystal's is often half the real one, or less."]}, "run_times": {"this_property": ["r²SCAN relaxation in a fixed cell for the elastic constants, 4 runs (20 atoms, 10×10×10 k-mesh): from 2.5 min (9 steps) to 3.0 min (11 steps) on 16 vCPUs (AMD EPYC), summing to 11 min."]}}